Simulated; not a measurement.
{"formula": "Gd2BiO2", "space_group": "I4/mmm", "property": "phonon-limited electrical resistivity", "method": {"name": "Harmonic phonons and their coupling to each spin's electrons by linear response in PBEsol, without spin–orbit coupling, and then the Boltzmann equation with the spins held in the ground state's order, whose result our own script scales to the converged plasma energies", "program": "dft", "known_error": "It leaves out magnons and disorder of the spins, and in our tests it gave 0.24 to 0.79 times the measured resistivities of seven magnets that are ordered at 300 K, and Fe's current a polarisation of 21%, against 77% measured in a film (arXiv:2412.20531), but no crystal in those tests has f electrons among its bands."}, "notes": ["The mesh of phonons stands for a supercell 13 Å wide.", "The resistivity that is given without an axis is the inverse of the conductivity's mean over directions, any mean free path is a mean too, and each plasma energy a root mean square.", "Magnons and disorder of the spins are left out. They add to the resistivity and mix the two spins' currents, the more so the nearer the ordering temperature is, which isn't calculated here. PBEsol treats the f electrons of Gd as ordinary band electrons, which is wrong where they are nearly localised. Spin–orbit coupling, which mixes the spins, is left out too, and may matter with Bi.", "A magnet's phonons are interpolated plainly, with no correction from the mesh for the Fermi surface, which can put λ a fifth or more off.", "These numbers are for spins that are held in order, which can itself make directions differ. If the real crystal orders only below 300 K, or not at all, then at 300 K its current isn't polarised, and any disordered moments may scatter more than the phonons do.", "It's in PBEsol since the DFT code's linear response in r²SCAN doesn't take magnets.", "The remaining notes are on the crystal's structure and ground state.", "Without a U, r²SCAN can turn an insulating oxide or halide with moments into a metal.", "r²SCAN can choose the wrong magnetic order in a metal."], "caution": "Some of these results are doubtful; see the notes after them.", "structure": {"cell": {"a": 3.908, "c": 13.643}, "sites": [["Gd", "4e", 0, 0, 0.3335], ["Bi", "2a", 0, 0, 0], ["O", "4d", 0, 0.5, 0.25]], "relaxed_in": "r²SCAN", "starting_structure": "a calculated one from the Materials Project"}, "values": {"resistivity_300K_microohm_cm": 54, "resistivity_by_axis_300K_microohm_cm": {"a": 36, "c": 12000}, "current_weighted_mean_free_path_300K_nm": 5.1, "size_of_the_currents_spin_polarisation_percent": 0, "carriers_by_spin": {"each": {"plasma_energy_eV": 3.1, "states_at_fermi_level_per_eV_per_atom": 0.069, "electron_phonon_coupling_lambda": 0.6, "transport_electron_phonon_coupling": 0.93}}}, "ground_state": {"method": "r²SCAN", "program": "dft", "energy_above_hull_meV_per_atom": 0, "magnetic_order": "antiferromagnetic"}, "notes_on_the_results": {"notes": ["The values aren't for the structure given, but for the one to which it relaxes again in PBEsol, where its volume is 3.1% smaller. The moments within its atoms' spheres are 1% below the ground state's.", "The two spins conduct alike along every direction, so the current isn't polarised.", "Any mean free path isn't scaled to the converged plasma energies, and its convergence wasn't checked. With an eighth of the points on the mesh for the Fermi surface, the resistivity differs by up to 15%. For any spin that carries much of the current, the full mesh's density of states is within 3% of the converged one. The phonons' own mesh wasn't refined. The phonons were calculated directly at none of the wavevectors that would double the magnetic cell, so an instability there could be missed.", "It has few states at the Fermi level, so the values depend strongly on where PBEsol puts the bands' edges."]}, "run_times": {"this_property": ["PBEsol single point (10 atoms, 48 k-points, spin-polarised): 12 s on 4 vCPUs (AMD EPYC).", "PBEsol single point (10 atoms, 480 k-points, spin-polarised): 10 s on 16 vCPUs (AMD EPYC).", "PBEsol relaxation (10 atoms, 200 k-points, spin-polarised, 6 steps): 11 s on 16 vCPUs (AMD EPYC).", "PBEsol DFPT electron–phonon coupling with its ground state and Boltzmann resistivity (10 atoms, 120 k-points, 15-point q-mesh, 3,240-point fine k- and q-mesh, spin-polarised): 54 min on 60 vCPUs (AMD EPYC).", "Together these used 54 vCPU-hours."]}}